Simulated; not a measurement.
{"material": "V₃Si on Cd₂SeTe(001)", "family": "semiconductors under one contact", "design": {"semiconductor": "Cd2SeTe", "face": "(001)", "contact": "V3Si"}, "name": "V₃Si on Cd₂SeTe(001)", "semiconductor": "Cd2SeTe", "semiconductor_face": "(001)", "contact": "V3Si", "contact_structure": "A15", "contact_space_group": "Pm-3n", "spin": "none, so any magnetic order is left out", "terminating_element": null, "segregated_element": null, "method": "Periodic cells of alternating semiconductor and contact, each with two interfaces and its own orientation of the contact, which takes the strain. The learned potential PET-MAD chose each cell's endings and arrangement. Our DFT code then relaxed all but the semiconductor's middle in r²SCAN (PAW, 480 eV). A barrier joins r²SCAN's Fermi level to the bulk's HSE06 band edges through the electrostatic potential in that middle, with spin–orbit coupling in the valence edge. It and the interface energy are means of the cell's two interfaces. The interface energy is against the bulk semiconductor and the strained contact, whose strain energy is the learned potential's, at the chemical potentials given, which are in the middle of any range that is left free, and against the pure element for any added atoms. That with no reservoir has each cell at the potentials that favour it least, of those that the two crystals allow with the difference between the two mixed elements held as given. A relaxation has settled once its forces are under 0.12 eV/Å and the next step promises under 0.03 eV, or once they are under 0.35 eV/Å and two steps have gained under 0.03 eV.", "check_against_measurements": {"summary": "The calculated electron barriers were compared with 84 published values, for cleanly laid metals and a few silicides on 16 semiconductors, and their difference between two semiconductors under one contact was 0.42 eV off (root mean square), or 0.38 eV without two partly finished cases. Diamond, SiC, GaN and ZnO were then set aside, as their barriers had been 0.6 to 1.2 eV off in separate checks of changing the contact, and on the other eleven it was 0.30 eV off, against 0.58 eV for predicting none, with barriers that were 0.16 eV too low on average, and nearly 0.4 eV on ZnS, ZnTe and CdTe. The difference between two contacts on one III–V crystal was worse than predicting none, and so was that between two nitrides or other such compounds on Si or Ge. On Ge, counting a later comparison, six of the seven contacts that were calculated under 0.35 eV measure 0.49 to 0.60. The ordered alloys, InAs, GaSb, AlSb, AlP, BP, BAs, BeTe, CdSe, the polar faces of CdS, compound contacts on any of these but Si and Ge, hole barriers, interface energies and the effect of changing the face are unchecked.", "properties": {"electron barrier": {"bar": "missed, with an error in a change of 0.42 eV, against a bar of 0.40 and 1.50 for predicting no change, once two partly finished cases are counted", "least_change_taken_as_resolved": "0.45 eV"}}, "failed": {"a barrier's change between two contacts on one III–V crystal": "an error in a change of 0.22 eV, against a bar of 0.40 and 0.17 for predicting no change", "a barrier's change between two nitrides or other such compounds on Si or Ge": "an error in a change of 0.36 eV, against a bar of 0.40 and 0.26 for predicting no change"}}, "notes": ["with one cell, the barrier is that of the arrangement found, and another search could give a different one", "every interface is clean and at 0 K; the search lets the outer 3 to 4 Å of each crystal mix, which for a reactive metal can take up most or all of the contact, as that may be only 11 Å thick", "the search is short and can miss the lowest arrangement, and the barriers have no image lowering or band bending", "the k-mesh is shifted to leave out the zone's centre, so states at a band's very edge aren't sampled; a negative barrier means that the Fermi level lies in the band, and its size is rough", "VASP supplied the band edges' small steps from the k-mesh to the true extrema, and the spin–orbit shift", "the two mixed elements' chemical potentials differ as the energies of formation of CdSe and CdTe do, or as nearly as the contact allows", "Cd₂SeTe is an ordered crystal, which stands for the alloy with equal parts", "a parent compound's calculated gap is 0.2 to 0.4 eV too narrow, so this crystal's is probably narrower than the real alloy's"], "caution": "Some of these results are doubtful; see the notes after them.", "electron_barrier_eV": -0.14, "hole_barrier_eV": 1.24, "hse06_band_gap_eV": 1.1, "interface_energy_J_per_m2": 0.98, "interface_energy_with_no_reservoir_J_per_m2": 1.55, "values_are": "means over the cells", "cells_without_a_result": 0, "barrier_standard_error_eV": 0.29, "barrier_standard_error_is": "from the difference between a cell's two interfaces", "chemical_potentials_against_the_elements_eV": {"Cd": -0.55, "Se": -0.95, "Te": -0.55, "V": -0.34, "Si": -1.01}, "cells": [{"contact_face": "(100)", "contact_strains_percent": [-3.8, -3.8], "area_angstrom2": 40.5, "formula": "Cd16Se12Si10Te8V32", "electron_barrier_eV": -0.14, "hole_barrier_eV": 1.24, "interface_energy_J_per_m2": 0.98, "rough_electron_barriers_at_the_semiconductors_upper_and_lower_faces_from_the_field_in_its_middle_eV": [-0.43, 0.15], "k_mesh": [4, 4, 1], "largest_force_eV_per_angstrom": 0.069, "relaxation_settled": true, "thickest_mixed_layer_angstrom": 0.0, "contact_atoms": 42, "contact_atoms_over_3.6_angstrom_from_the_semiconductors": 27, "structure_from_the_learned_potential": {"lattice_angstrom": [[4.5, 4.501, 0.0], [-4.5, 4.501, 0.0], [4.379, -0.039, 40.017]], "species": ["V", "V", "Si", "V", "V", "Si", "V", "V", "V", "V", "Se", "Se", "Se", "Cd", "Cd", "Te", "Te", "Cd", "Cd", "Se", "Se", "Cd", "Cd", "Te", "Te", "Cd", "Cd", "Se", "Se", "Cd", "Cd", "Te", "Te", "Cd", "Cd", "Se", "Se", "Cd", "Cd", "Te", "Te", "Cd", "Cd", "Se", "Se", "Se", "V", "V", "V", "V", "Si", "V", "V", "Si", "V", "V", "V", "V", "V", "V", "Si", "Si", "V", "V", "V", "V", "V", "V", "Si", "Si", "V", "V", "V", "V", "V", "V", "Si", "Si"], "cartesian_positions_angstrom": [[4.467, 4.484, -17.673], [-0.033, 4.51, -17.672], [0.009, 2.248, -16.769], [2.224, 3.349, -16.68], [-2.277, 5.643, -16.675], [-0.036, 6.748, -16.55], [-2.279, 3.377, -16.497], [2.221, 5.617, -16.491], [-0.111, 4.453, -15.295], [4.392, 4.543, -15.294], [-0.917, 2.246, -14.438], [2.123, 3.964, -14.28], [-2.378, 5.03, -14.273], [0.85, 6.745, -13.748], [2.076, 2.248, -11.946], [0.154, 6.754, -11.018], [-0.43, 2.255, -10.95], [0.04, 0.074, -9.274], [0.042, 4.435, -9.271], [2.268, 4.49, -7.808], [-2.233, 4.512, -7.808], [-2.25, 6.751, -6.324], [2.25, 6.751, -6.324], [0.0, 6.751, -4.631], [0.0, 2.25, -4.631], [0.0, 0.0, -2.94], [0.0, 4.501, -2.94], [2.25, 4.501, -1.47], [-2.25, 4.501, -1.47], [-2.25, 6.751, 0.0], [2.25, 6.751, 0.0], [0.0, 6.751, 1.693], [0.0, 2.25, 1.693], [0.0, 0.0, 3.384], [0.0, 4.501, 3.384], [2.25, 4.501, 4.854], [-2.25, 4.501, 4.854], [-2.25, 6.751, 6.324], [2.25, 6.751, 6.324], [-0.003, 6.736, 8.079], [-0.006, 2.24, 8.048], [4.367, 4.481, 9.736], [-0.114, 4.494, 9.747], [-2.475, 5.034, 11.614], [2.028, 3.87, 11.621], [-1.148, 2.206, 11.769], [-0.2, 4.42, 12.602], [4.298, 4.498, 12.602], [2.09, 5.562, 13.758], [-2.409, 3.352, 13.764], [-0.128, 6.708, 13.858], [-2.39, 5.611, 13.99], [2.111, 3.302, 14.0], [-0.119, 2.208, 14.047], [4.348, 4.45, 14.977], [-0.152, 4.465, 14.977], [0.968, 2.208, 16.344], [0.949, 6.709, 16.223], [-1.231, 6.708, 16.27], [-1.272, 2.207, 16.27], [2.097, 4.464, 16.253], [-2.404, 4.454, 16.251], [-0.153, 4.453, 17.445], [4.348, 4.462, 17.444], [2.098, 5.556, 18.647], [-2.402, 5.556, 18.665], [2.097, 3.359, 18.668], [-2.403, 3.36, 18.649], [-0.155, 2.208, 18.67], [-0.154, 6.709, 18.646], [-0.152, 4.462, 19.873], [4.348, 4.454, 19.872], [0.944, 2.209, 21.099], [0.972, 6.71, 20.968], [-1.271, 6.708, 21.039], [-1.234, 2.208, 21.043], [2.097, 4.454, 21.069], [-2.403, 4.465, 21.068]]}, "structure_relaxed_in_r2scan": {"lattice_angstrom": [[4.5, 4.501, 0.0], [-4.5, 4.501, 0.0], [4.266, -0.038, 40.137]], "species": ["V", "V", "Si", "V", "V", "Si", "V", "V", "V", "V", "Se", "Se", "Se", "Cd", "Cd", "Te", "Te", "Cd", "Cd", "Se", "Se", "Cd", "Cd", "Te", "Te", "Cd", "Cd", "Se", "Se", "Cd", "Cd", "Te", "Te", "Cd", "Cd", "Se", "Se", "Cd", "Cd", "Te", "Te", "Cd", "Cd", "Se", "Se", "Se", "V", "V", "V", "V", "Si", "V", "V", "Si", "V", "V", "V", "V", "V", "V", "Si", "Si", "V", "V", "V", "V", "V", "V", "Si", "Si", "V", "V", "V", "V", "V", "V", "Si", "Si"], "cartesian_positions_angstrom": [[4.576, 4.483, -17.767], [0.076, 4.508, -17.767], [0.101, 2.245, -16.833], [2.312, 3.336, -16.728], [-2.189, 5.655, -16.727], [0.079, 6.746, -16.62], [-2.162, 3.394, -16.663], [2.338, 5.597, -16.663], [-0.099, 4.438, -15.286], [4.402, 4.553, -15.285], [-0.996, 2.246, -14.526], [2.143, 3.968, -14.339], [-2.357, 5.023, -14.338], [0.766, 6.746, -13.709], [2.029, 2.247, -11.966], [0.055, 6.751, -10.893], [-0.465, 2.25, -10.928], [-0.002, 0.084, -9.225], [-0.002, 4.417, -9.226], [2.234, 4.491, -7.764], [-2.266, 4.51, -7.764], [-2.25, 6.751, -6.324], [2.25, 6.751, -6.324], [0.0, 6.751, -4.631], [0.0, 2.25, -4.631], [0.0, 0.0, -2.94], [0.0, 4.501, -2.94], [2.25, 4.501, -1.47], [-2.25, 4.501, -1.47], [-2.25, 6.751, 0.0], [2.25, 6.751, 0.0], [0.0, 6.751, 1.693], [0.0, 2.25, 1.693], [0.0, 0.0, 3.384], [0.0, 4.501, 3.384], [2.25, 4.501, 4.854], [-2.25, 4.501, 4.854], [-2.25, 6.751, 6.324], [2.25, 6.751, 6.324], [0.001, 6.744, 8.056], [-0.007, 2.247, 8.02], [4.407, 4.497, 9.744], [-0.087, 4.494, 9.754], [-2.456, 5.029, 11.648], [2.047, 3.881, 11.646], [-1.158, 2.21, 11.787], [-0.186, 4.419, 12.575], [4.312, 4.501, 12.574], [2.105, 5.525, 13.76], [-2.397, 3.392, 13.764], [-0.083, 6.708, 13.896], [-2.36, 5.661, 14.002], [2.139, 3.257, 14.002], [-0.126, 2.208, 14.047], [4.342, 4.46, 14.986], [-0.158, 4.456, 14.988], [0.937, 2.208, 16.333], [0.954, 6.708, 16.266], [-1.203, 6.709, 16.261], [-1.287, 2.208, 16.244], [2.094, 4.449, 16.267], [-2.407, 4.468, 16.267], [-0.158, 4.453, 17.469], [4.342, 4.463, 17.468], [2.085, 5.544, 18.676], [-2.418, 5.54, 18.682], [2.082, 3.375, 18.682], [-2.415, 3.371, 18.675], [-0.162, 2.207, 18.692], [-0.166, 6.708, 18.682], [-0.173, 4.455, 19.913], [4.328, 4.46, 19.913], [0.931, 2.207, 21.115], [0.941, 6.708, 21.04], [-1.273, 6.708, 21.113], [-1.238, 2.207, 21.126], [2.084, 4.46, 21.084], [-2.416, 4.456, 21.084]]}}], "notes_on_the_results": {"notes": ["in cell 1 the two interfaces together are rich in the semiconductor's anions, as the search could choose among a face's endings and add atoms; a real contact with fewer to draw on could have another barrier", "at electron barriers under 0.14 eV the Fermi level is inside r²SCAN's own conduction band, whose electrons may hold the barrier up", "the search could add or remove atoms at the chemical potentials given, as if from a reservoir, and the interface energy includes what that gained; had the two crystals been their only source, with pure elements left over or the alloy's proportions shifted, the same cells would give 1.55 J/m², or less if those elements reacted in turn", "along (001) this ordered alloy is a stack of pure planes, and the search tried only three of each face's four endings, so which parent compound's layer meets the contact, and a surplus of up to a plane, may come from that limit or from only a slight preference"]}, "run_times": ["structure search with the learned potential PET-MAD (78 atoms): 1,024 s on 16 vCPUs (AMD EPYC).", "r²SCAN relaxation in our DFT code (78 atoms): 96 s on 16 vCPUs (AMD EPYC).", "r²SCAN single point in our DFT code (78 atoms): 180 s on 16 vCPUs (AMD EPYC)."]}